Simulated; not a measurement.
{"step": "Mo(CH3C(CH2)(CH3)N)* → Mo* + CH3C(CH2)(CH3)N*", "face": "Mo(110)", "about": "Part of a network of reactions for the thermal atomic layer deposition of Mo on itself. The slab was cut from the crystal at rev-vdW-DF2's lattice (a = 3.149 Å), and is 6.7 Å thick, with its lowest 50% of atoms held. In rev-vdW-DF2's tests of this slab with Cl, CO and an adatom, a finer k-mesh than the energies' moved an energy of adsorption by up to 0.03 eV (1.5%), a wider cell (where the site was the same) by 0.02 eV (0.8%), and more held layers by 0.02 eV (0.9%), where the percentages are of those energies' mean size. ", "method": "Plane-wave PAW DFT in our DFT code. rev-vdW-DF2 made the structures and vibrations, from starts that learned potentials proposed, and r²SCAN+rVV10, optB88-vdW and RPBE are single points on those structures. optB88-vdW is close kin to rev-vdW-DF2, so their agreement shows little, and RPBE has no dispersion, so it binds large fragments too weakly. A star marks what is adsorbed. Each fragment is alone in its cell on a clean face, where a film that grows is crowded and rough. Energies are electronic, with no zero-point energy unless they say so. The slab is Mo64, with its lowest 32 atoms held, in a cell of 1.12 nm² by 25 Å, with a dipole correction. Its k-mesh is 2×2 shifted for structures and 3×3 for energies, which are extrapolated from a Gaussian smearing of 0.2 eV. Each energy had a search for lower electronic states. rev-vdW-DF2's also tested for a magnet, and the other methods have spin only where it found one. Wavenumbers are with the slab held still, so by the reduced mass the stretch of a bond to one of its atoms is too low, by up to about half where that atom is much the lighter. Reactants and products are each at their lowest found, and apart, from runs that aren't among those timed here. Atoms count as bonded within 1.22 times the sum of their covalent radii plus 0.1 Å, and hollows of different stacking aren't told apart.", "search": "The learned potential PET-MAD began 18 scans and 40 guesses with the bonds half made, and refined the lowest, which it also tried at 24 other places. Another learned potential climbed from 32 copies of the lowest tops. DFT tried 4 of the lowest paths, and a lower one may exist. Moves between sites and conformers are taken to be faster than the step. One calculator jumped between all these structures, which is the likely cause of any warning on its trajectory's energy.", "known_errors": ["Against 15 barriers of small molecules on Ru, Rh, Ir and NiAl, derived from measurements (three are those of functionals that match molecular beams, one of them RPBE), the mean absolute error was 0.41 eV (46% of the mean size) in rev-vdW-DF2, 0.50 (55%) in r²SCAN+rVV10, 0.35 (39%) in optB88-vdW and 0.16 (18%) in RPBE. On average rev-vdW-DF2 put the 7 from the gas 0.56 eV (77%) too low, the 5 splittings on the surface 0.29 eV (31%) too low and the 3 recombinations 0.28 eV (22%) too high. In rev-vdW-DF2, 29 differences between them of over 0.2 eV (0.87 on average) were 58% off, and 86% had the right sign. So rev-vdW-DF2 missed our pass mark (0.2 eV and 25%, with differences under 50% off and 85% right in sign). RPBE met it. Trends between faces are barely tested. No measured case had a halogen, a precursor or a large ligand, or was on Mo or a silicide.", "In all 26 whole reactions that were checked against tabulated enthalpies (of metal halides, carbonyls and RuO₄), all four methods put the way from the gaseous precursor to the film too far uphill, by a mean 1.6 to 1.9 eV a molecule (47% to 57% of the mean size). Their spread doesn't show this error, and how it's shared among the steps is unknown.", "A random 162 steps were searched again on PET-MAD alone, about three times as hard and from another seed. In rev-vdW-DF2 its top was over 0.1 eV lower (about 14% of a typical barrier) in 24, and that much higher in 11. Only 10 of the lower ones were converged saddles that lead to the products, and those were at most 0.5 eV lower.", "As a test of the program alone, VASP made r²SCAN+rVV10 single points on the same structures for 1099 steps of smaller fragments without spin. Its barriers differed from our DFT code's by a mean 0.004 eV (0.6% of their mean size), and by at most 0.03."], "outcome": "The top is a saddle that was converged on DFT's forces, with a negative curvature along its mode. DFT relaxations from its two sides gave the structures before and after it. Those could stop at 0.05 eV/Å, so either may be a shelf and no true minimum.", "top_above_the_reactants_eV": {"rev-vdW-DF2": 0.3, "r²SCAN+rVV10": 0.36, "optB88-vdW": 0.25, "RPBE": 0.23, "range": "0.13 eV, 46% of their mean size (0.11 eV without RPBE)"}, "reaction_energy_eV": {"rev-vdW-DF2": -0.18, "r²SCAN+rVV10": -0.14, "optB88-vdW": -0.21, "RPBE": -0.29, "range": "0.15 eV, 73% of their mean size (0.07 eV without RPBE)", "signs": "agree"}, "rates": {"about": "By transition-state theory, at kT/h over the highest in free energy of the top and the two sides, with no tunnelling, diffusion or count of equivalent paths. Where two fragments meet, a constant is per site, and is to be multiplied by both coverages. The adsorbate's atoms vibrate harmonically on a rigid slab, with imaginary modes and those under 50 cm⁻¹ raised to that, which understates the entropy of what is loosely bound.", "°C": [200, 300, 400], "forward": {"rev-vdW-DF2_zero_point_change_to_the_top_eV": -0.01, "rev-vdW-DF2_prefactor_over_the_top_at_300_°C_per_s": "3.5e+12", "log10_rate_constant_per_s": {"rev-vdW-DF2": [9.4, 10.0, 10.4], "r²SCAN+rVV10": [8.8, 9.5, 10.0], "optB88-vdW": [10.0, 10.4, 10.8], "RPBE": [10.2, 10.6, 10.9], "range": [1.4, 1.1, 0.9], "range_without_RPBE": [1.2, 0.9, 0.8]}}, "backward": {"rev-vdW-DF2_zero_point_change_to_the_top_eV": -0.02, "rev-vdW-DF2_prefactor_over_the_top_at_300_°C_per_s": "2.5e+12", "log10_rate_constant_per_s": {"rev-vdW-DF2": [7.4, 8.3, 8.9], "r²SCAN+rVV10": [7.2, 8.1, 8.8], "optB88-vdW": [7.6, 8.5, 9.1], "RPBE": [7.0, 7.9, 8.6], "range": [0.6, 0.6, 0.5], "range_without_RPBE": [0.4, 0.4, 0.3]}}}, "in_rev-vdW-DF2": {"apart": {"Mo(CH3C(CH2)(CH3)N)*": "Mo to 4 Mo; C to 2 Mo; H to 1 Mo; N to 3 Mo", "Mo*": "Mo to 4 Mo", "CH3C(CH2)(CH3)N*": "C to 2 Mo; H to 1 Mo; N to 3 Mo"}, "along_the_path": {"before": {"eV_against_the_top_on_the_structures_mesh": -0.21, "parting_Mo1–C2_Å": 2.37, "bonded": "Mo to 4 Mo; C to 1 Mo; N to 3 Mo"}, "top": {"eV_against_the_top_on_the_structures_mesh": 0.0, "parting_Mo1–C2_Å": 2.94, "bonded": "Mo to 4 Mo; C to 1 Mo; N to 3 Mo"}, "after": {"eV_against_the_top_on_the_structures_mesh": -0.15, "parting_Mo1–C2_Å": 3.59, "bonded": "Mo to 4 Mo; C to 2 Mo; N to 3 Mo"}}, "at_the_top": {"bonds_to_the_slab_Å": {"Mo1–Mo(s)": [2.38, 2.39, 2.72, 2.85], "C2–Mo(s)": [2.26], "N14–Mo(s)": [2.04, 2.07, 2.15]}, "own_bonds_Å": {"C2–C5": 1.54, "C5–C6": 1.53, "C5–C10": 1.53, "C5–N14": 1.5}, "bader_charge_e": -1.25, "bader_charges_e": {"Mo1": 0.03, "C2": -0.32, "C5": 0.34, "C6": 0.01, "C10": 0.01, "N14": -1.2}, "work_function_eV": {"clean": 4.84, "with_it": 4.05}, "d_band_centre_of_the_bonded_atoms_when_clean_eV": -0.21, "largest_move_of_a_slab_atom_Å": 0.27, "wavenumbers_cm-1": "108i 71 107 121 136 212 230 234 251 277 351 374 414 491 497 541 572 776 883 892 922 950 982 1000 1114 1165 1197 1330 1350 1370 1386 1416 1425 1435 2786 2809 2831 2902 2965 2972 3001 3016", "structure_Å": "Mo1 0.00 0.00 1.80; C2 -2.14 1.92 2.41; H3 -2.54 2.95 2.57; H4 -1.24 1.88 3.06; C5 -3.19 0.83 2.72; C6 -2.64 -0.28 3.61; H7 -2.35 0.11 4.59; H8 -1.76 -0.78 3.14; H9 -3.38 -1.08 3.74; C10 -4.47 1.38 3.36; H11 -4.89 2.20 2.75; H12 -4.25 1.78 4.36; H13 -5.24 0.60 3.44; N14 -3.48 0.31 1.35; Mo(s) -0.88 -1.36 0.04; Mo(s) -1.87 1.24 0.26; Mo(s) 1.83 -1.37 0.08; Mo(s) 0.89 1.26 -0.01; Mo(s) -3.64 -1.30 0.11; Mo(s) -4.69 1.30 0.00"}}, "run_times": ["a search for a fragment's poses with the learned potential PET-MAD (78 atoms): 287 s on 16 vCPUs (AMD EPYC).", "a search for a step's saddles with the learned potential PET-MAD (78 atoms): 309 s on 16 vCPUs (AMD EPYC).", "rev-vdW-DF2 search for a saddle and its ends in our DFT code, with the learned potential PET-MAD choosing the steps (78 atoms): 958 s on 16 vCPUs (AMD EPYC).", "rev-vdW-DF2 relaxation of a slab in our DFT code (64 atoms): 29 s on 16 vCPUs (AMD EPYC).", "rev-vdW-DF2 single point on a slab in our DFT code, with a search for lower electronic states, 3 runs (64 to 78 atoms): 20 to 284 s each on 16 vCPUs (AMD EPYC).", "r²SCAN+rVV10 single point on a slab in our DFT code, with a search for lower electronic states, 2 runs (64 to 78 atoms): 133 to 166 s each on 16 vCPUs (AMD EPYC).", "optB88-vdW single point on a slab in our DFT code, with a search for lower electronic states, 2 runs (64 to 78 atoms): 41 to 47 s each on 16 vCPUs (AMD EPYC).", "RPBE single point on a slab in our DFT code, with a search for lower electronic states, 2 runs (64 to 78 atoms): 42 to 45 s each on 16 vCPUs (AMD EPYC).", "searches for saddles and their ends with a learned potential, and not DFT (78 atoms): 15 s on one shared H100.", "rev-vdW-DF2 force constants of an adsorbate by finite differences in our DFT code, 3 runs (78 atoms): 406 to 512 s each on 16 vCPUs (AMD EPYC)."]}